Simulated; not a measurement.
{"formula": "Ga2ZrI6", "space_group": "R-3", "property": "lattice thermal conductivity", "of": {"temperature_K": 600}, "method": {"name": "the phonons' Boltzmann equation with three-phonon, four-phonon and isotope scattering, and wave-like tunnelling between branches, on forces from r²SCAN+rVV10", "program": "The DFT code, phono3py 4.13 and FourPhonon 1.3, with our own scripts for the force constants", "known_error": "In our tests near 300 K, some in PBEsol, crystals that were too anharmonic for this method or had imaginary modes came out at 0.3 to 4 times the measured value."}, "notes": ["The crystal is taken as perfectly ordered, and any mixing of its elements on one kind of site, as in a solid solution, would usually lower the conductivity, and greatly if their masses differ widely.", "Wavevectors q are in the reciprocal axes of the conventional cell.", "The values leave out spin–orbit coupling.", "The remaining notes are on the crystal's structure and ground state.", "The gap of a halide in r²SCAN+rVV10 is typically 25 to 35% too narrow, by our tests."], "caution": "Some of these results are doubtful; see the notes after them.", "values": {"conductivity_W_per_m_K": null}, "structure": {"cell": {"a": 7.708, "c": 19.737}, "sites": [["Ga", "6c", 0, 0, 0.3272], ["Zr", "3a", 0, 0, 0], ["I", "18f", -0.0179, 0.2943, 0.9157]], "relaxed_in": "r²SCAN+rVV10", "starting_structure": "a calculated one, made by putting other elements into a structure from the Materials Project or the Crystallography Open Database and relaxing it with the learned potential PET-OMat"}, "ground_state": {"method": "r²SCAN+rVV10", "program": "dft", "energy_above_hull_meV_per_atom": 12, "magnetic_order": "none"}, "notes_on_the_results": {"notes": ["The conductivity isn't settled, since in displacements as large as thermal motion's at 600 K the cubic forces are 32.0% of the harmonic ones, and we trust force constants of the lattice at rest only up to 30%. The fitted force constants give no imaginary phonon.", "Its phonons' widths are on average 11.5% of their frequencies, where we trust this perturbation theory only up to 8%. Without four-phonon scattering, whose calculated rates are unsure once they are so high, the mean width would be 5.8%. Much of the heat would pass by tunnelling between modes, which this method overestimates in a crystal of weakly bound layers, chains or molecules. The solution itself came to 0.31 W/(m K), as a mean over directions. That and the figures below may be far off, and count as no values. In our tests, crystals that were too anharmonic mostly came out at 0.4 to 0.9 times their measured conductivities, but CuI at 4 times. The force constants were fitted to the forces in 158 randomly displaced supercells, with Born charges found by perturbation theory with r²SCAN.", "By direction, the solution came to 0.38 W/(m K) in the plane of a and b, and 0.17 along c. The lowest isn't settled, since much of it is tunnelling between modes, which this method overestimates across weakly bound layers or chains.", "The heat capacity is 1.10 MJ/(m³ K). In displacements as large as classical thermal motion's, the cubic forces are 32% of the harmonic ones. The strongest bonds set that figure, which says little of a loosely held atom. Over all the modes, most of which carry little heat, the phonons' widths are on average 11.5% of their frequencies, and would be 5.8% without four-phonon scattering. Four-phonon collisions make 25% of the scattering of those that carry the heat.", "Half of the heat is carried by phonons below 20 cm⁻¹, and nine tenths below 58, in a spectrum that reaches 202 and whose widest gap runs from 136 to 172. Half is carried by free paths of over 4.0 nm, in modes that hold 1.4% of the heat capacity. Half is carried by phonons that are faster than 1.1 km/s, and half by those that live longer than 3.1 ps. These medians follow whichever modes still carry the heat, so more scattering can raise them.", "By frequency, in steps of 10 cm⁻¹ from zero, the shares of the heat are 18, 31, 17, 12, 7, 6, 2, 1 and 1%, with 5% above 90. By branch, counted from the lowest at each wavevector, the first 6 carry 25, 20, 21, 13, 4 and 3%, and the other 21 together 14%.", "These are the 8 modes with the largest shares of the heat on this mesh of 1,089 wavevectors, each with its number of equivalent wavevectors, its frequency, speed and lifetime, and their joint share: branch 3 at q = (1/11, 0, 0), ×6, 11 cm⁻¹, 2.5 km/s, 15 ps, 5.3%; branch 1 at q = (1/11, 0, 0), ×6, 4 cm⁻¹, 0.98 km/s, 59 ps, 3.2%; branch 2 at q = (1/11, 0, 0), ×6, 7 cm⁻¹, 1.6 km/s, 19 ps, 2.7%; branch 1 at q = (0, 1/11, 1/3), ×6, 8 cm⁻¹, 1.4 km/s, 20 ps, 2.4%; branch 1 at q = (1/11, 0, 1/3), ×6, 8 cm⁻¹, 1.4 km/s, 17 ps, 2.2%; branch 3 at q = (0, 0, 1/3), ×2, 11 cm⁻¹, 1.9 km/s, 20 ps, 2.0%; branch 2 at q = (0, 1/11, 1/3), ×6, 10 cm⁻¹, 1.4 km/s, 14 ps, 1.7%; branch 2 at q = (1/11, 0, 1/3), ×6, 10 cm⁻¹, 1.4 km/s, 15 ps, 1.7%. The modes nearest Γ also stand for the longer waves that the mesh misses, so their shares, and those of the lowest frequencies, depend on the mesh. The four-phonon rates are sampled at random, so the lifetime and share of a mode that is scattered mostly that way can be far off.", "It would be 25% higher without four-phonon scattering, the same with one isotope of each element, and the same by relaxation times. Tunnelling between modes gives 40% of it, or 0.13 W/(m K), which is left out of the shares of the heat above. Our own correction for the longest sound waves, which phono3py's mesh samples poorly, gives 6% of the conductivity. In grains of 100 nm, whose walls scatter every phonon, it is 0.29 W/(m K), or 94% as much. That includes 0.13 W/(m K) of tunnelling, which was calculated again with the walls' scattering added to the modes' widths. Of the heat in those grains, tunnelling aside, half is carried below 22 cm⁻¹ and nine tenths below 61, and the lowest three branches carry 63%. Tunnelling isn't calculated again for the mean values without four-phonon scattering and with one isotope of each element, but is held at 0.13 W/(m K).", "By the fitted force constants, the lowest optical mode at Γ is 22 cm⁻¹, moving the atoms mostly perpendicular to c, with 80% of its kinetic energy on I and 20% on Ga; and the lowest mode of the waves that double the cell, at q = (0, 0, 3/2), is 15 cm⁻¹, moving the atoms mostly perpendicular to c, with 82% of its kinetic energy on I and 18% on Ga. Under 40 cm⁻¹ the fit can be off by tens of cm⁻¹, and can hide a weak instability. A mode can be low because its atoms are heavy, so these shares needn't show which atom is held most loosely.", "At 600 K its phonons are strongly damped. Heat then also shifts their frequencies, which is left out, and can change the value by a third or more.", "A separate calculation of its harmonic spectrum, by frozen waves, found no imaginary mode at its own wavevectors."]}, "run_times": {"this_property": ["Drawing of randomly displaced supercells: 1 s on 4 vCPUs (AMD EPYC).", "r²SCAN+rVV10 single point, 28 runs (27 atoms, 6 k-points): 26 to 49 s each on 4 vCPUs (Intel Xeon), summing to 20 min.", "r²SCAN+rVV10 single point, 134 runs: from 6 s (27 atoms, 2×2×2 k-mesh) to 66 s (45 atoms, 12 k-points) on 16 vCPUs, summing to 44 min.", "r²SCAN DFPT permittivity and Born charges with their ground state (9 atoms, 4×4×4 k-mesh, further k-points of its own for the field's response): 2.2 min on 16 vCPUs (Intel Xeon).", "phono3py and FourPhonon, phonon Boltzmann transport with three-phonon scattering and randomly sampled four-phonon processes, after a fit of force constants to given forces (9 atoms, 1,089 three-phonon q-points): 3.4 min on 16 vCPUs (AMD EPYC).", "Together these used 15 vCPU-hours."]}}